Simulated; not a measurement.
{"formula": "Ag2Ta4O11", "space_group": "R-3c", "property": "large polarons", "method": {"name": "r²SCAN, by Fröhlich's model and Feynman's solution of it, from the band masses, the Born charges and the vibrations at Γ", "program": "dft", "known_error": "In our tests on six simple semiconductors and halides, the electrons' coupling lay within 20% of the value that follows from measurements in five (listed by Devreese, arXiv:cond-mat/0004497) and was half of it in CuCl (whose measured phonon we took from memory), and holes, edges of d or f bands and compounds of Pb, Bi or Po weren't tested."}, "notes": ["Spin–orbit coupling is left out. Where an edge is made of the levels of Ta, other than s levels, it can change that carrier's mass severalfold, and the other values change with the mass.", "Masses are in electron masses, at the polar phonons' energy from each band edge, and α is the Fröhlich coupling. The model leaves out short-range forces, which can trap a carrier whatever its α.", "Here k is in the reciprocal vectors of the cell that is given.", "The remaining notes are on the crystal's structure and ground state.", "r²SCAN puts Cu's and Ag's filled d levels too high, so such a compound's gap is typically 0.8 to 1.5 eV too narrow, and can close."], "structure": {"cell": {"a": 6.213, "c": 36.957}, "sites": [["Ag", "12c", 0, 0, 0.1707], ["Ta", "6b", 0, 0, 0], ["Ta", "18e", 0.3635, 0, 0.25], ["O", "12c", 0, 0, 0.0932], ["O", "18e", 0.752, 0, 0.25], ["O", "36f", 0.0347, 0.2768, 0.531]], "relaxed_in": "r²SCAN", "starting_structure": "a calculated one from the Materials Project"}, "values": {"electron_frohlich_coupling": 1.77, "electron_polaron_binding_meV": 126, "electron_polaron_mass_m_e": 0.77, "hole_frohlich_coupling": 5.46, "hole_polaron_binding_meV": 404, "hole_polaron_mass_m_e": null, "mean_longitudinal_polar_phonon_meV": 69}, "ground_state": {"method": "r²SCAN", "program": "dft", "energy_above_hull_meV_per_atom": 0, "magnetic_order": "none"}, "notes_on_the_results": {"notes": ["ε∞ is 5.52 and ε₀ is 75.2, and 1/ε∞ − 1/ε₀, as a mean over directions, is 0.168. The longitudinal polar modes that screen most lie between 32 and 95 meV.", "Electrons, at Γ: the conductivity mass is 0.54, and α uses ⟨√m⟩² = 0.53. Summed over the polar modes, α is 1.77, and with a mean phonon of 70 meV the length √(ħ/2mω) is 10.1 Å. The polaron is bound by 126 meV, and its mass is 0.77.", "Holes, at a point near k = (0.14, 0.14, 0): the conductivity mass is 5.0, and α uses ⟨√m⟩² = 4.9. Summed over the polar modes, α is 5.46, and with a mean phonon of 68 meV the length √(ħ/2mω) is 3.4 Å. The polaron is bound by 404 meV, and its mass is 36. With the band's anisotropy, the coupling adds to the polaron's mass, to first order, as α = 7.00 would in a round band. By direction and band, the masses run from about 1.9 to 14 or more, so one mass stands for them only roughly. The polaron's mass counts as no value, since at so strong a coupling it rises steeply with any error in α, and the carrier may trap itself.", "Each band within 0.12 eV of an edge is calculated out to 0.4 Å⁻¹ from it, and interpolated smoothly between the calculated directions. The conductivity mass is from the carriers' mean squared speed in those bands, by Boltzmann's weights. Their kT is set to two fifths of the phonons' energy, so that a parabolic band's current would be carried at that energy.", "For the coupling and the range of masses, a band is taken as a parabola in each direction, which understates α and the polaron's mass where it flattens further out. Where it doesn't reach the phonons' energy, the parabola is fitted where it comes nearest to that, and is rough. In the coupling, a split-off band counts by its Boltzmann factor at 300 K, or is left out if it's over 0.04 eV away and flat in some direction. A polaron's mass is the conductivity mass times the factor that Feynman's whole solution gives for the ellipsoid that best fits its band."]}, "run_times": {"this_property": ["r²SCAN DFPT Γ-point phonons, permittivity and Born charges with their ground state (34 atoms, 49 k-points, further k-points of its own for the field's response): 2.8 min on 16 vCPUs (AMD EPYC).", "r²SCAN single point with band energies, 2 runs (34 atoms, 32 k-points): 19 s (bands at 56 k-points) and 37 s (bands at 197 k-points) on 16 vCPUs (AMD EPYC).", "r²SCAN single point with band energies (34 atoms, 32 k-points, bands at 1 k-point): 15 s on 4 vCPUs (AMD EPYC).", "Together these used 61 vCPU-minutes."]}}